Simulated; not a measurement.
{"film": "W", "face": "W(110)", "precursor": "W((CH3)3CN)2(N(CH3)2)2", "co_reactants": ["H2O"], "about": "A calculated cycle of thermal atomic layer deposition (ALD), in growth on one face of the film itself, so it says nothing of nucleation on another material. Its values are calculated, and use a measurement only where they say so. The precursor and the process may never have been tried, and volatility wasn't calculated. * marks an adsorbed species, (g) a gas and (s) a solid. Formulas show which atoms are joined, and no multiple bonds.", "caveat": "In rev-vdW-DF2's tests of this slab with Cl, CO and an adatom, a finer k-mesh than the energies' moved an energy of adsorption by up to 0.04 eV (2.1%), a wider cell (where the site was the same) by 0.010 eV (0.5%), and more held layers by 0.02 eV (0.8%), where the percentages are of those energies' mean size.", "series": ["Thermal ALD on W(110) with H2O, in which the metal's precursor changes", "Thermal ALD on W(110) from W((CH3)3CN)2(N(CH3)2)2, in which the co-reactant changes", "Thermal ALD from W((CH3)3CN)2(N(CH3)2)2 and H2O, in which the film or its face changes"], "conditions": "W((CH3)3CN)2(N(CH3)2)2 at 10 Pa for 2 s, then H2O at 100 Pa for 10 s, each followed by 5 s in vacuum.", "method": {"slab": "The slab was cut from the crystal at rev-vdW-DF2's lattice (a = 3.172 Å), and is 6.7 Å thick, with its lowest 50% of atoms held.", "dft": "Plane-wave PAW DFT in our DFT code. Each adsorbed fragment and each step was calculated alone on a slab about 11 to 14 Å wide. Learned potentials proposed poses and paths, and rev-vdW-DF2 gave the structures and the adsorbates' harmonic vibrations. r²SCAN+rVV10, optB88-vdW and RPBE are single points on those. optB88-vdW is close kin to rev-vdW-DF2, so their agreement shows little. RPBE has no dispersion, and can leave a molecule unbound on those structures, which acts as a false barrier to its landing, so its kinetics means little for bulky precursors.", "network": "The steps were listed by rule: the loss of each ligand, the scissions of small fragments, chosen transfers of H and of ligands, and the ways to volatile products. A step outside that list may be faster. A metal complex or silane that any of our cycles doses is taken only in the pose in which it lands, even where a step makes it on the face. Some have a form that is lower by 0.2 to about 2 eV, so such a step can be far too slow. A larger ligand breaks down only by the one or two routes that a rough search with the learned potential PET-MAD found easiest, and takes H in one order. That choice matters: for one Ru precursor, adding other cycles' carbon fragments cut the growth 7 to 600 times, and the precursor's own deposition thousands of times.", "rates": "Harmonic transition-state theory, on the adsorbates' own modes less a saddle's lowest, with those under 50 cm⁻¹ raised to that, and ideal gases with their full entropy. There's no tunnelling, and equivalent paths count once. Diffusion and a molecule's landing in its adsorbed state are assumed to have no barrier. An atom joins or leaves a solid, with no barrier, as a bare adatom. On a flat face a lone one usually lies well above the solid, so the last ligand may leave more easily at a real step or island. A metal atom can also do so with one of the face's O, as at a kink, and in a further run with one halogen. Either can give etching, which may or may not be real. Where DFT's layers of a compound film's own elements, or of Al or Zn, gather into islands, atoms also pass straight between those and the solids, which can speed etching as well as growth, though a step's values are a lone adatom's. Other atoms first have to leave theirs.", "simulation": "Our own mean-field rate equations, with 15 sites a nm² and nothing fitted to measurements, ran from the clean face for up to 100 cycles. Residues can go on building up for thousands, so even a growth that isn't marked as still changing may later fall, or stop. By-products never return, one with a metal, Si or B but no C or H leaves no faster than its vapour pressure in that functional allows (where it isn't also a reactant, and the calculated solids and 100 Pa of O2 can make it up; RPBE's is often many powers of ten above the others', and can give false etching), and the face keeps its structure. In a cycle, residues stay on top and block the face, and a solid that their chemical potentials favour is only noted. The precursor was also run by itself, on the steps that all its cycles on this face share, and once more with its metal's carbides, nitrides, oxides and phosphides free to grow and one atomic layer of the film within reach. Any carbon of its own can also become graphite, with no barrier, in a third such run, and in no other. In those three its own O, and its N except on a nitride, are crowded as its other fragments are. No other solid has a surface of its own, so the model can miss the growth of an oxide that ends a real window. The cycles ended sooner only where they repeated exactly, or were very slow to integrate. Any others are marked as still changing if their deposit varied by over 5% plus 0.005 atoms a nm² in the last 30, unless they swing. A swing's mean can depend on the time steps. Bare foreign adatoms that are under 1e-20 a site name no solid, unless the face also holds islands of them, or bare carbon chains.", "crowding": "A fragment's binding weakens as in DFT's layers of it, or of one with the same two or more atoms other than H, and steeply beyond the densest, which a small cell can make too sharp for a large ligand. Any other, and NH3, is raised by the layer's spreading pressure times its van der Waals footprint, and if it's volatile by at most its binding. Any attraction in DFT's layers is left out, unless single atoms gather into islands. A gas with a calculated vapour pressure counts as volatile above 1e-4 Pa, a sharp switch that can itself start or stop the growth. Only this cycle's own layers lend their curves, so another cycle on this face may crowd the same fragment differently. A molecule that may lie on top of the layer takes almost no room, so one that evaporates slowly can pile up past a layer. A metal complex's saddle is raised as its reactants are, and any other by the mean of its two sides. There are no hydrogen bonds between unlike species, so NH3 and H2O are hindered too much. In 5678 of our rev-vdW-DF2 calculations of a fragment or a saddle in a layer of another, made after this rule was chosen, the mean rise was 0.52 eV, and 0.80 eV by this rule, whose mean error was 0.50 eV (77% of the rises' mean size). 40% of those layers were of O, CO, Cl or F, and 75% on pure metals. A full layer can jam, since a step's products need their whole size in it, which can give a false lack of growth. Growth can be very sensitive to those sizes: making one residue 7% smaller cut one cycle's a hundredfold, and giving fragments that differ only in H their own sizes, in place of one, moved some onsets by over 200 K, in several functionals alike. The model also assumes that H crowds only H, that bare metal atoms crowd only each other, that a co-reactant's own O, N, halogen, Si, B, Al or Zn species crowd only each other (but for O beside a halide or oxide precursor), and that all the rest crowd each other. In DFT's layers those groups do crowd each other. The assumption stands in for a real layer's defects and for reactions on top of it, so the groups' amounts can add up to more than a real face holds. One further run has a single group. Where a layer was calculated in two cells, and its lone fragment binds more strongly in the wider one than in the narrower, that gain is left out, as is any smaller repulsion."}, "checks_against_measurements": ["This model missed our pass mark against published processes (70% of each outcome right, and temperatures within 50 K, better than guessing their median and 75% in order). So did an earlier version, whose cases guided its changes. It ran at its own doses, on flat faces, and is fitted to no case, but wasn't built blind to any. Growth counted, self-limited or not, at any temperature that the paper tried, unless one foreign solid stayed favoured. The figures are rev-vdW-DF2's. Its new cases are too few for a pass. Of 6 processes that grew the metal, it grew it in 3, but all of those are just old cases with one more dose. In 6 that grew an oxide or a nitride, it grew no metal, but nothing else either. For 7 precursors, its temperatures of decomposition were a mean 219 K from the published ones (42% of the absolute temperature; +162 K with its sign), or 120 K (23%; +40 K) if their carbon can become graphite, against 85 K for guessing their median. Many of the published ones are only upper bounds, and one is disputed. On the old cases, which are no test of the changes, it grew the metal in 19 of the 24 that did (RPBE in 4, and rev-vdW-DF2 in 2 if every adsorbate crowds every other), and wrongly in 3 of the 11 that didn't. It was off by 78 K (16%; +58 K) in 18 lowest reported temperatures of growth, against 47 K for guessing, and by 267 K (50%; +255 K) in 8 of decomposition, or 126 K (24%; +37 K) with graphite, against 86 K. Temperatures outside 50 to 650 °C count as those ends, and without graphite 9 of the 15 precursors didn't decompose below 650 °C. Most of the processes that grew the metal burn the ligands of Ru, Rh or Ir, and none confirms the model's growth from a chloride, or of a silicide or an aluminide.", "The model also missed our pass mark on published processes for Co, Cu, Ni, Pt, W and four nitrides, with no silicide or aluminide among them. They were listed beforehand, but the model was then changed after runs on closely related cycles, and a few weren't calculated. In rev-vdW-DF2 it grew the metal in 13 of 15 that did (7 if every adsorbate crowds every other, and 4 in RPBE), though two of those were only a Cu precursor's own decomposition. The count stayed at 13 until more of nitrogen's steps were added, which made it 14, but that came after these results had been seen, so the gain is no test. It grew the metal in just 2 of 12 more that had been set aside as poorer tests. It grew a conducting nitride in 2 of 10 that did, and only from 450 °C. Of 28 that gave an oxide, another nitride or nothing, it wrongly grew the conductor in 11 (4 with that crowding), and nothing in 14. With O₂ or O₃ as the only co-reactant, all 12 processes of Co, Cu, Ni and W really gave oxides, but it gave the metal in 7. It was off by a mean 122 K (23% of the absolute temperature; +89 K with its sign) in 11 lowest reported temperatures of growth, most of all on the nitrides, against 79 K for guessing their median. In 11 temperatures of decomposition, many only bounds and none on Cu or Ni, it was off by 264 K (51%; +264 K), or 135 K (26%; +84 K) with graphite, against 66 K. Those figures count as 650 °C the 2 that didn't grow below that, and the 7 that didn't decompose (1 with graphite).", "Against the tabulated enthalpies of 26 whole reactions of 12 precursors (halides, carbonyls and RuO₄), for each molecule of precursor, the mean absolute error was 1.57 eV (47% of the mean size) in rev-vdW-DF2, 1.59 (47%) in r²SCAN+rVV10, 1.94 (57%) in optB88-vdW and 1.76 (52%) in RPBE. Every one was too far uphill in every method, so the methods' spread doesn't show this error. VASP repeated three of them in all but RPBE, and was a further 0.05 to 0.36 eV uphill (2% to 13% of the error). In rev-vdW-DF2, 93 differences between them of over 0.3 eV (5.1 on average) were 15% off, and 95% had the right sign. So rev-vdW-DF2 missed our pass mark (0.5 eV and 15%). For 3 that burn two precursors' ligands, the mean absolute error was 5.53 eV (8.9% of the mean size) in rev-vdW-DF2, 4.46 (7.1%) in r²SCAN+rVV10, 5.67 (9.1%) in optB88-vdW and 4.88 (7.8%) in RPBE. So rev-vdW-DF2 missed our pass mark (the same).", "Against 15 barriers of small molecules on Ru, Rh, Ir and NiAl, derived from measurements (three are those of functionals that match molecular beams, one of them RPBE), the mean absolute error was 0.41 eV (46% of the mean size) in rev-vdW-DF2, 0.50 (55%) in r²SCAN+rVV10, 0.35 (39%) in optB88-vdW and 0.16 (18%) in RPBE. On average rev-vdW-DF2 put the 7 from the gas 0.56 eV (77%) too low, the 5 splittings on the surface 0.29 eV (31%) too low and the 3 recombinations 0.28 eV (22%) too high. In rev-vdW-DF2, 29 differences between them of over 0.2 eV (0.87 on average) were 58% off, and 86% had the right sign. So rev-vdW-DF2 missed our pass mark (0.2 eV and 25%, with differences under 50% off and 85% right in sign). RPBE met it. Trends between faces are barely tested. No measured case had a halogen, a precursor or a large ligand, or was on Mo or a silicide.", "Against 9 binding energies of H, O and small molecules on Ru, Rh and Ir, derived from measurements, the mean absolute error was 0.33 eV (29% of the mean size) in rev-vdW-DF2, 0.49 (43%) in r²SCAN+rVV10, 0.33 (29%) in optB88-vdW and 0.29 (25%) in RPBE. In rev-vdW-DF2, all of them were too strong. RPBE's error is mostly that of NH₃ and two alkanes, which it binds too weakly or not at all. In rev-vdW-DF2, 7 differences between them of over 0.2 eV (0.61 on average) were 25% off, and 100% had the right sign. So rev-vdW-DF2 missed our pass mark (0.2 eV and 25%, with differences under 50% off and 85% right in sign). Trends between faces are barely tested. No measured case had a halogen, a precursor or a large ligand, or was on Mo or a compound."], "this_network": {"fragments": 91, "steps": {"with a saddle": 141, "with no saddle on their lowest proposed path": 3, "with an estimated top": 2}, "layers": 18}, "how_steps_are_given": "Each functional's list is the reaction energy and the barrier (electronic, in eV), and log10 of the rate constant per second at 200, 300 and 400 °C. All are for the bare face, and count from reactants that lie apart, so crowding changes them. A rate is the constant times each reactant's coverage, and a landing's is for one site at its dose's pressure. The bonds and the prefactor are rev-vdW-DF2's, and the prefactor goes with the electronic barrier at 300 °C. The lists of fastest steps rank only scissions, chosen transfers and desorption, and not additions or most other reverse steps, which may be faster.", "cycle": {"simulation": "rev-vdW-DF2's at 475 °C", "outcome": "self-limited growth", "its last cycle's balance for each W atom, to two figures, without traces but with side reactions, which an endless supply of gas can make huge": "W((CH3)3CN)2(N(CH3)2)2(g) + 17 H2O(g) → W(s) + 5.3 CO2(g) + 6.6 CO(g) + 32 H2(g) + 2 N2(g)", "route": "One closed route along that cycle's net flows, for one unit of W. Others run beside it, so its net reaction needn't be the balance.", "net": {"reaction": "W((CH3)3CN)2(N(CH3)2)2(g) + 12 H2O(g) → W(s) + 12 CO(g) + 27 H2(g) + 2 N2(g)", "electronic energy, and free energy at 200, 300 and 400 °C with each gas at 1 bar, in eV": {"rev-vdW-DF2": [26.29, 3.03, -0.59, -4.26], "r²SCAN+rVV10": [29.22, 5.97, 2.35, -1.32], "optB88-vdW": [24.99, 1.74, -1.88, -5.55], "RPBE": [23.23, -0.02, -3.64, -7.31]}, "agreement": "The functionals disagree on the sign at 300 °C, where they differ by up to 5.99 eV, or 283% of its mean size.", "by_other_methods": {"about": "Enthalpy at 298 K, partly from measurement. The gases and the solid's free atoms are in each method, in Gaussians, with rev-vdW-DF2's vibrations. The atoms condense by their elements' measured enthalpies of sublimation (CRC Handbook, 2000), and a compound forms from its elements in rev-vdW-DF2. It has no spin–orbit coupling, whose lowering of a heavy atom would put deposition further downhill. No rate or simulation uses it. Against the tabulated enthalpies of 12 reductions of gaseous halides and oxides by H₂, the mean absolute error was 0.46 eV (20% of the mean size) in ωB97M-V, 0.55 (23%) in ωB97M(2) and 0.35 (15%) in CCSD(T). So ωB97M-V missed our pass mark (0.5 eV and 15%). On the 26 reactions by which the slabs' methods were checked, the mean absolute error was 0.72 eV (21% of the mean size) in ωB97M-V, 0.85 (25%) in ωB97M(2) and 0.32 (9.4%) in CCSD(T). On the 3 that burn ligands, the mean absolute error was 1.68 eV (2.7% of the mean size) in ωB97M-V, 1.68 (2.7%) in ωB97M(2) and 0.32 (2.1%) in CCSD(T) (on the 1 that gave a value). No scored case had Rh or Ir.", "enthalpy_at_25_°C_eV": {"ωB97M-V": 18.71, "ωB97M(2)": 19.01}}}, "doses": [{"dose": "W((CH3)3CN)2(N(CH3)2)2", "sum": "W((CH3)3CN)2(N(CH3)2)2(g) + 12 O* → W(s) + 12 CO(g) + 15 H2(g) + 2 N2(g)", "steps": [{"step": "W((CH3)3CN)2(N(CH3)2)2(g) → W((CH3)3CN)2(N(CH3)2)2*", "rev-vdW-DF2": [-4.58, 0.0, 3.6, 3.6, 3.5], "r²SCAN+rVV10": [-5.2, 0.0, 3.6, 3.6, 3.5], "optB88-vdW": [-4.61, 0.0, 3.6, 3.6, 3.5], "RPBE": [-0.61, 0.0, -0.2, -1.4, -2.1]}, {"step": "W((CH3)3CN)2(N(CH3)2)2* → W((CH3)3CN)2(N(CH3)2)* + N(CH3)2*", "rev-vdW-DF2": [-0.97, 0.19, 12.0, 12.3, 12.5], "r²SCAN+rVV10": [-1.11, 0.18, 12.1, 12.4, 12.6], "optB88-vdW": [-0.86, 0.2, 11.9, 12.2, 12.5], "RPBE": [-1.41, 0.0, 13.0, 13.1, 13.1], "bonds_at_the_saddle": "W–N 3.57 Å", "log10_prefactor": 14.0}, {"step": "W((CH3)3CN)2(N(CH3)2)* → W((CH3)3CN)2* + N(CH3)2*", "rev-vdW-DF2": [-0.44, 0.96, 2.8, 4.5, 5.7], "r²SCAN+rVV10": [-0.4, 1.01, 2.3, 4.1, 5.3], "optB88-vdW": [-0.46, 1.0, 2.4, 4.1, 5.4], "RPBE": [-0.55, 1.39, -1.8, 0.7, 2.5], "bonds_at_the_saddle": "W–N 2.59 Å", "log10_prefactor": 12.9}, {"step": "W((CH3)3CN)2* → W(CH3C(CH2)(CH3)N)((CH3)3CN)* + H*", "rev-vdW-DF2": [-0.76, 0.68, 6.2, 7.1, 7.8], "r²SCAN+rVV10": [-1.08, 0.5, 8.2, 8.8, 9.2], "optB88-vdW": [-0.46, 0.98, 3.1, 4.5, 5.6], "RPBE": [0.06, 1.5, -2.4, 0.0, 1.7], "bonds_at_the_saddle": "C–H 1.41 Å", "log10_prefactor": 13.2}, {"step": "W(CH3C(CH2)(CH3)N)((CH3)3CN)* → W((CH3)3CN)* + CH3C(CH2)(CH3)N*", "rev-vdW-DF2": [-0.15, 0.86, 5.2, 6.9, 8.0], "r²SCAN+rVV10": [-0.23, 1.01, 3.6, 5.5, 6.9], "optB88-vdW": [-0.17, 0.74, 6.5, 7.9, 8.9], "RPBE": [-0.37, 0.4, 10.2, 10.9, 11.5], "bonds_at_the_saddle": "W–C 3.19 Å", "log10_prefactor": 14.5}, {"step": "W((CH3)3CN)* → W(CH3C(CH2)(CH3)N)* + H*", "rev-vdW-DF2": [-0.2, 0.68, 6.5, 7.6, 8.3], "r²SCAN+rVV10": [-0.3, 0.7, 6.3, 7.4, 8.2], "optB88-vdW": [-0.15, 0.75, 5.8, 7.0, 7.8], "RPBE": [-0.17, 0.72, 6.1, 7.2, 8.0], "bonds_at_the_saddle": "C–H 1.49 Å", "log10_prefactor": 13.5}, {"step": "W(CH3C(CH2)(CH3)N)* → W* + CH3C(CH2)(CH3)N*", "rev-vdW-DF2": [-0.29, 0.15, 11.0, 11.3, 11.5], "r²SCAN+rVV10": [-0.36, 0.14, 11.1, 11.4, 11.6], "optB88-vdW": [-0.22, 0.16, 10.8, 11.1, 11.4], "RPBE": [-0.25, 0.21, 10.4, 10.8, 11.0], "bonds_at_the_saddle": "W–C 2.58 Å", "log10_prefactor": 12.6}, {"step": "CH3C(CH2)(CH3)N* → CH3C(CH3)N* + CH2*", "times": "2", "rev-vdW-DF2": [-0.38, 0.55, 8.2, 9.2, 9.8], "r²SCAN+rVV10": [-0.45, 0.53, 8.4, 9.3, 9.9], "optB88-vdW": [-0.34, 0.59, 7.8, 8.8, 9.5], "RPBE": [-0.37, 0.59, 7.7, 8.7, 9.5], "bonds_at_the_saddle": "C–C 2.09 Å", "log10_prefactor": 14.0}, {"step": "CH3C(CH3)N* → CH3C(CH2)N* + H*", "times": "2", "rev-vdW-DF2": [-0.7, 0.57, 8.0, 8.9, 9.5], "r²SCAN+rVV10": [-0.9, 0.59, 7.8, 8.7, 9.3], "optB88-vdW": [-0.58, 0.65, 7.2, 8.2, 8.9], "RPBE": [-0.59, 0.64, 7.3, 8.3, 9.0], "bonds_at_the_saddle": "C–H 1.54 Å", "log10_prefactor": 13.9}, {"step": "CH3C(CH2)N* → CH3C(CH)N* + H*", "times": "2", "rev-vdW-DF2": [-0.54, 0.35, 10.4, 10.9, 11.2], "r²SCAN+rVV10": [-0.64, 0.35, 10.4, 10.9, 11.3], "optB88-vdW": [-0.54, 0.39, 10.0, 10.6, 11.0], "RPBE": [-0.55, 0.37, 10.2, 10.7, 11.1], "bonds_at_the_saddle": "C–H 1.53 Å", "log10_prefactor": 14.0}, {"step": "CH3C(CH)N* → CH3CN* + CH*", "times": "2", "rev-vdW-DF2": [-0.93, 0.64, 7.1, 8.2, 8.9], "r²SCAN+rVV10": [-1.23, 0.55, 8.1, 9.0, 9.6], "optB88-vdW": [-0.84, 0.73, 6.1, 7.3, 8.2], "RPBE": [-0.96, 0.71, 6.3, 7.6, 8.4], "bonds_at_the_saddle": "C–C 1.91 Å", "log10_prefactor": 13.8}, {"step": "N(CH3)2* → CH3NCH2* + H*", "times": "2", "rev-vdW-DF2": [-0.93, 0.49, 8.7, 9.4, 9.9], "r²SCAN+rVV10": [-1.16, 0.49, 8.6, 9.3, 9.8], "optB88-vdW": [-0.8, 0.57, 7.8, 8.7, 9.3], "RPBE": [-0.86, 0.54, 8.1, 8.9, 9.5], "bonds_at_the_saddle": "C–H 1.47 Å", "log10_prefactor": 13.7}, {"step": "CH3NCH2* → CH3NCH* + H*", "times": "2", "rev-vdW-DF2": [-0.7, 0.27, 11.2, 11.6, 11.9], "r²SCAN+rVV10": [-0.89, 0.28, 11.1, 11.5, 11.8], "optB88-vdW": [-0.64, 0.3, 11.0, 11.4, 11.7], "RPBE": [-0.67, 0.29, 11.0, 11.4, 11.7], "bonds_at_the_saddle": "C–H 1.63 Å", "log10_prefactor": 14.0}, {"step": "CH3NCH* → CH3N* + CH*", "times": "2", "rev-vdW-DF2": [-1.26, 0.59, 7.2, 8.2, 8.9], "r²SCAN+rVV10": [-1.36, 0.69, 6.2, 7.4, 8.2], "optB88-vdW": [-1.29, 0.53, 7.8, 8.7, 9.4], "RPBE": [-1.3, 0.57, 7.4, 8.4, 9.1], "bonds_at_the_saddle": "C–N 2.00 Å", "log10_prefactor": 13.4}, {"step": "CH3CN* → CH2CN* + H*", "times": "2", "rev-vdW-DF2": [0.31, 0.92, 4.6, 6.1, 7.1], "r²SCAN+rVV10": [0.25, 0.96, 4.1, 5.7, 6.8], "optB88-vdW": [0.38, 1.0, 3.7, 5.4, 6.5], "RPBE": [0.41, 1.05, 3.2, 4.9, 6.1], "bonds_at_the_saddle": "C–H 1.59 Å", "log10_prefactor": 14.1}, {"step": "CH2CN* → CHCN* + H*", "times": "2", "rev-vdW-DF2": [-0.27, 0.78, 6.0, 7.2, 8.1], "r²SCAN+rVV10": [-0.45, 0.71, 6.8, 7.9, 8.6], "optB88-vdW": [-0.16, 0.89, 4.8, 6.2, 7.2], "RPBE": [-0.13, 0.92, 4.5, 6.0, 7.0], "bonds_at_the_saddle": "C–H 1.43 Å", "log10_prefactor": 14.1}, {"step": "CHCN* → CN* + CH*", "times": "2", "rev-vdW-DF2": [-1.27, 0.35, 9.8, 10.4, 10.8], "r²SCAN+rVV10": [-1.48, 0.36, 9.7, 10.3, 10.8], "optB88-vdW": [-1.31, 0.33, 10.0, 10.6, 11.0], "RPBE": [-1.34, 0.35, 9.8, 10.4, 10.8], "bonds_at_the_saddle": "C–C 1.94 Å", "log10_prefactor": 13.5}, {"step": "CH3N* → CH2N* + H*", "times": "2", "rev-vdW-DF2": [-0.19, 0.52, 8.1, 8.8, 9.3], "r²SCAN+rVV10": [-0.3, 0.49, 8.4, 9.1, 9.6], "optB88-vdW": [-0.13, 0.6, 7.2, 8.1, 8.7], "RPBE": [-0.11, 0.62, 7.0, 7.9, 8.6], "bonds_at_the_saddle": "C–H 1.56 Å", "log10_prefactor": 13.4}, {"step": "CH2N* → HCN* + H*", "times": "2", "rev-vdW-DF2": [-0.84, 0.38, 10.5, 10.9, 11.3], "r²SCAN+rVV10": [-1.12, 0.27, 11.6, 11.9, 12.1], "optB88-vdW": [-0.72, 0.49, 9.3, 10.0, 10.5], "RPBE": [-0.79, 0.45, 9.7, 10.3, 10.7], "bonds_at_the_saddle": "C–H 1.45 Å", "log10_prefactor": 14.3}, {"step": "HCN* → CH* + N*", "times": "2", "rev-vdW-DF2": [-0.8, 0.97, 3.3, 5.0, 6.3], "r²SCAN+rVV10": [-0.92, 1.04, 2.6, 4.5, 5.8], "optB88-vdW": [-0.84, 0.92, 3.9, 5.5, 6.7], "RPBE": [-0.83, 0.98, 3.2, 5.0, 6.2], "bonds_at_the_saddle": "C–N 2.00 Å", "log10_prefactor": 13.6}, {"step": "CN* → C* + N*", "times": "2", "rev-vdW-DF2": [-0.63, 1.5, -2.3, 0.4, 2.3], "r²SCAN+rVV10": [-0.75, 1.57, -3.1, -0.3, 1.8], "optB88-vdW": [-0.63, 1.48, -2.1, 0.6, 2.5], "RPBE": [-0.54, 1.49, -2.2, 0.5, 2.4], "bonds_at_the_saddle": "C–N 1.85 Å", "log10_prefactor": 13.6}, {"step": "CH2* → CH* + H*", "times": "2", "rev-vdW-DF2": [-0.88, 0.18, 11.9, 12.1, 12.2], "r²SCAN+rVV10": [-1.08, 0.09, 12.8, 12.9, 12.9], "optB88-vdW": [-0.86, 0.22, 11.4, 11.7, 11.9], "RPBE": [-0.92, 0.15, 12.2, 12.3, 12.5], "bonds_at_the_saddle": "C–H 1.46 Å", "log10_prefactor": 13.7}, {"step": "CH* → C* + H*", "times": "10", "rev-vdW-DF2": [0.11, 1.28, 0.6, 2.8, 4.4], "r²SCAN+rVV10": [0.01, 1.27, 0.7, 2.9, 4.4], "optB88-vdW": [0.17, 1.33, 0.1, 2.3, 4.0], "RPBE": [0.25, 1.32, 0.2, 2.5, 4.1], "bonds_at_the_saddle": "C–H 1.58 Å", "log10_prefactor": 14.1}, {"step": "C* + O* → CO*", "times": "12", "rev-vdW-DF2": [1.85, 2.49, -13.0, -8.4, -5.2], "r²SCAN+rVV10": [2.06, 2.76, -15.9, -10.8, -7.2], "optB88-vdW": [1.81, 2.45, -12.6, -8.0, -4.9], "RPBE": [1.53, 2.36, -11.6, -7.2, -4.2], "bonds_at_the_saddle": "C–O 1.88 Å", "log10_prefactor": 13.5}, {"step": "CO* → CO(g)", "times": "12", "rev-vdW-DF2": [2.05, 2.05, -5.1, -1.4, 1.2], "r²SCAN+rVV10": [2.33, 2.33, -8.1, -3.9, -1.0], "optB88-vdW": [1.95, 1.95, -4.0, -0.5, 1.9], "RPBE": [1.52, 1.52, 0.5, 3.2, 5.1], "log10_prefactor": 16.6}, {"step": "2 H* → H2*", "times": "15", "rev-vdW-DF2": [1.03, 1.07, 2.5, 4.6, 6.0], "r²SCAN+rVV10": [1.21, 1.23, 0.6, 3.0, 4.8], "optB88-vdW": [1.0, 1.05, 2.8, 4.7, 6.1], "RPBE": [1.01, 1.06, 2.7, 4.7, 6.1], "bonds_at_the_saddle": "H–H 1.05 Å", "log10_prefactor": 14.0}, {"step": "H2* → H2(g)", "times": "15", "rev-vdW-DF2": [0.43, 0.43, 10.3, 11.0, 11.5], "r²SCAN+rVV10": [0.58, 0.58, 8.8, 9.7, 10.4], "optB88-vdW": [0.37, 0.37, 11.0, 11.5, 11.9], "RPBE": [0.25, 0.25, 12.2, 12.6, 12.8], "log10_prefactor": 14.8}, {"step": "2 N* → N2*", "times": "2", "rev-vdW-DF2": [2.17, 2.52, -13.3, -8.6, -5.3], "r²SCAN+rVV10": [2.31, 2.74, -15.6, -10.6, -7.0], "optB88-vdW": [2.24, 2.54, -13.4, -8.8, -5.5], "RPBE": [2.15, 2.49, -12.9, -8.3, -5.1], "bonds_at_the_saddle": "N–N 1.79 Å", "log10_prefactor": 13.5}, {"step": "N2* → N2(g)", "times": "2", "rev-vdW-DF2": [1.7, 1.7, -1.6, 1.5, 3.6], "r²SCAN+rVV10": [2.02, 2.02, -5.1, -1.4, 1.2], "optB88-vdW": [1.55, 1.55, 0.0, 2.8, 4.8], "RPBE": [0.9, 0.9, 6.9, 8.5, 9.7], "log10_prefactor": 16.4}, {"step": "W* → W(s)", "reaction_energy_eV": {"rev-vdW-DF2": -1.3, "r²SCAN+rVV10": -1.36, "optB88-vdW": -1.22, "RPBE": -1.2}}]}, {"dose": "H2O", "sum": "12 H2O(g) → 12 H2(g) + 12 O*", "steps": [{"step": "H2O(g) → H2O*", "times": "12", "rev-vdW-DF2": [-0.72, 0.0, 5.3, 5.2, 5.2], "r²SCAN+rVV10": [-0.86, 0.0, 5.3, 5.2, 5.2], "optB88-vdW": [-0.72, 0.0, 5.3, 5.2, 5.2], "RPBE": [-0.33, 0.0, 5.3, 5.2, 5.2]}, {"step": "H2O* → OH* + H*", "times": "12", "rev-vdW-DF2": [-1.32, 0.46, 9.2, 9.7, 10.1], "r²SCAN+rVV10": [-1.53, 0.44, 9.3, 9.8, 10.2], "optB88-vdW": [-1.3, 0.5, 8.7, 9.3, 9.8], "RPBE": [-1.08, 0.61, 7.5, 8.4, 8.9], "bonds_at_the_saddle": "O–H 1.18 Å", "log10_prefactor": 13.7}, {"step": "OH* → H* + O*", "times": "12", "rev-vdW-DF2": [-1.28, 0.54, 9.1, 9.9, 10.4], "r²SCAN+rVV10": [-1.41, 0.55, 8.9, 9.7, 10.2], "optB88-vdW": [-1.27, 0.59, 8.6, 9.4, 10.0], "RPBE": [-1.29, 0.49, 9.5, 10.2, 10.7], "bonds_at_the_saddle": "O–H 1.16 Å", "log10_prefactor": 14.6}, {"step": "2 H* → H2*", "times": "12", "values": "as above"}, {"step": "H2* → H2(g)", "times": "12", "values": "as above"}]}]}, "competing_reactions": {"fastest_steps_of_each_reactant_and_ligand": {"W((CH3)3CN)2(N(CH3)2)2*": [{"step": "W((CH3)3CN)2(N(CH3)2)2* → W((CH3)3CN)2(N(CH3)2)* + N(CH3)2*", "values": "as above"}, {"step": "W((CH3)3CN)2(N(CH3)2)2* → W(CH3C(CH2)(CH3)N)((CH3)3CN)(N(CH3)2)2* + H*", "rev-vdW-DF2": [-0.68, 0.55, 8.5, 9.3, 9.8], "r²SCAN+rVV10": [-0.81, 0.58, 8.1, 9.0, 9.6], "optB88-vdW": [-0.56, 0.64, 7.5, 8.5, 9.2], "RPBE": [-0.55, 0.68, 7.1, 8.2, 8.9], "bonds_at_the_saddle": "C–H 1.51 Å", "log10_prefactor": 14.1}, {"step": "W((CH3)3CN)2(N(CH3)2)2* → W((CH3)3CN)2(CH3NCH2)(N(CH3)2)* + H*", "rev-vdW-DF2": [-1.07, 0.54, 8.3, 9.1, 9.7], "r²SCAN+rVV10": [-1.29, 0.51, 8.5, 9.3, 9.8], "optB88-vdW": [-0.92, 0.7, 6.6, 7.7, 8.5], "RPBE": [-1.03, 0.88, 4.7, 6.1, 7.1], "bonds_at_the_saddle": "C–H 1.54 Å", "log10_prefactor": 13.8}, {"step": "W((CH3)3CN)2(N(CH3)2)2* → W((CH3)3CN)2(N(CH3)2)2(g)", "rev-vdW-DF2": [4.58, 4.58, -25.4, -16.9, -10.9], "r²SCAN+rVV10": [5.2, 5.2, -32.0, -22.3, -15.5], "optB88-vdW": [4.61, 4.61, -25.8, -17.2, -11.1], "RPBE": [0.61, 0.61, 13.0, 13.1, 13.1], "log10_prefactor": 23.4}], "H2O*": [{"step": "H2O* → OH* + H*", "values": "as above"}, {"step": "H2O* + O* → 2 OH*", "rev-vdW-DF2": [-0.03, 0.37, 9.1, 9.6, 9.9], "r²SCAN+rVV10": [-0.12, 0.33, 9.4, 9.9, 10.2], "optB88-vdW": [-0.03, 0.39, 8.8, 9.4, 9.7], "RPBE": [0.22, 0.57, 6.9, 7.8, 8.4], "bonds_at_the_saddle": "O–H 1.19 Å, H–O 1.23 Å", "log10_prefactor": 12.8}, {"step": "H2O* → H2O(g)", "rev-vdW-DF2": [0.72, 0.72, 8.2, 9.3, 10.1], "r²SCAN+rVV10": [0.86, 0.86, 6.7, 8.2, 9.1], "optB88-vdW": [0.72, 0.72, 8.2, 9.4, 10.1], "RPBE": [0.33, 0.33, 12.4, 12.8, 13.1], "log10_prefactor": 15.7}], "(CH3)3CN*": [{"step": "(CH3)3CN* → CH3C(CH2)(CH3)N* + H*", "rev-vdW-DF2": [-0.32, 0.85, 5.2, 6.5, 7.4], "r²SCAN+rVV10": [-0.48, 0.87, 5.0, 6.4, 7.3], "optB88-vdW": [-0.18, 0.95, 4.1, 5.6, 6.7], "RPBE": [-0.12, 0.98, 3.8, 5.3, 6.4], "bonds_at_the_saddle": "C–H 1.56 Å", "log10_prefactor": 14.0}], "N(CH3)2*": [{"step": "N(CH3)2* → CH3NCH2* + H*", "values": "as above"}, {"step": "N(CH3)2* + H2O* → HN(CH3)2* + OH*", "rev-vdW-DF2": [-0.58, 0.42, 7.9, 8.7, 9.3], "r²SCAN+rVV10": [-0.66, 0.46, 7.5, 8.4, 9.0], "optB88-vdW": [-0.63, 0.4, 8.2, 9.0, 9.5], "RPBE": [-0.58, 0.35, 8.8, 9.4, 9.9], "bonds_at_the_saddle": "O–H 0.99 Å, N–H 2.42 Å", "log10_prefactor": 12.5}]}, "the_precursor_alone": {"about": "One dose and purge of the precursor on the clean face at 400 °C, in rev-vdW-DF2's simulation.", "gases_given_off_less_taken_up_per_nm2": {"H2(g)": 11, "W((CH3)3CN)2(N(CH3)2)2(g)": -0.76, "N2(g)": 0.04, "CH3C(CH2)CH3(g)": 0.0084}, "left_on_each_nm2": {"C2*": 4.5, "N*": 2.9, "C*": 0.061}, "one_of_its_routes": "W((CH3)3CN)2(N(CH3)2)2(g) → W(s) + 15 H2(g) + 6 C2* + 4 N*", "steps": [{"step": "W((CH3)3CN)2(N(CH3)2)2(g) → W((CH3)3CN)2(N(CH3)2)2*", "values": "as above"}, {"step": "W((CH3)3CN)2(N(CH3)2)2* → W((CH3)3CN)2(N(CH3)2)* + N(CH3)2*", "values": "as above"}, {"step": "W((CH3)3CN)2(N(CH3)2)* → W((CH3)3CN)2* + N(CH3)2*", "values": "as above"}, {"step": "W((CH3)3CN)2* → W(CH3C(CH2)(CH3)N)((CH3)3CN)* + H*", "values": "as above"}, {"step": "W(CH3C(CH2)(CH3)N)((CH3)3CN)* → W((CH3)3CN)* + CH3C(CH2)(CH3)N*", "values": "as above"}, {"step": "W((CH3)3CN)* → W(CH3C(CH2)(CH3)N)* + H*", "values": "as above"}, {"step": "W(CH3C(CH2)(CH3)N)* → W* + CH3C(CH2)(CH3)N*", "values": "as above"}, {"step": "CH3C(CH2)(CH3)N* → CH3C(CH3)N* + CH2*", "times": "2", "values": "as above"}, {"step": "CH3C(CH3)N* → CH3C(CH2)N* + H*", "times": "2", "values": "as above"}, {"step": "CH3C(CH2)N* → CH3C(CH)N* + H*", "times": "2", "values": "as above"}, {"step": "CH3C(CH)N* → CH3CN* + CH*", "times": "2", "values": "as above"}, {"step": "N(CH3)2* → CH3NCH2* + H*", "times": "2", "values": "as above"}, {"step": "CH3NCH2* → CH3NCH* + H*", "times": "2", "values": "as above"}, {"step": "CH3NCH* → CH3N* + CH*", "times": "2", "values": "as above"}, {"step": "CH3CN* → CH2CN* + H*", "times": "2", "values": "as above"}, {"step": "CH2CN* → CHCN* + H*", "times": "2", "values": "as above"}, {"step": "CHCN* → CN* + CH*", "times": "2", "values": "as above"}, {"step": "CH3N* → CH2N* + H*", "times": "2", "values": "as above"}, {"step": "CH2N* → HCN* + H*", "times": "2", "values": "as above"}, {"step": "HCN* → CH* + N*", "times": "2", "values": "as above"}, {"step": "CN* → C* + N*", "times": "2", "values": "as above"}, {"step": "CH2* → CH* + H*", "times": "2", "values": "as above"}, {"step": "CH* → C* + H*", "times": "10", "values": "as above"}, {"step": "2 C* → C2*", "times": "6", "rev-vdW-DF2": [-0.17, 1.71, -4.8, -1.7, 0.5], "r²SCAN+rVV10": [-0.07, 1.87, -6.5, -3.1, -0.7], "optB88-vdW": [-0.24, 1.65, -4.1, -1.1, 1.0], "RPBE": [-0.37, 1.5, -2.5, 0.2, 2.2], "bonds_at_the_saddle": "C–C 2.04 Å", "log10_prefactor": 13.4}, {"step": "2 H* → H2*", "times": "15", "values": "as above"}, {"step": "H2* → H2(g)", "times": "15", "values": "as above"}, {"step": "W* → W(s)", "values": "as above"}]}, "by_thermodynamics": {"about": "Each reactant's most favourable overall reaction by itself or with the film, whatever its rate, among the calculated solids and this network's gases, by rev-vdW-DF2's free energy at 300 °C.", "W((CH3)3CN)2(N(CH3)2)2": {"reaction": "19 W(s) + W((CH3)3CN)2(N(CH3)2)2(g) → 4 W2N(s) + 12 WC(s) + 15 H2(g)", "electronic energy, and free energy at 200, 300 and 400 °C with each gas at 1 bar, in eV": {"rev-vdW-DF2": [-3.32, -14.01, -15.5, -17.01], "r²SCAN+rVV10": [-1.7, -12.39, -13.88, -15.39], "optB88-vdW": [-2.78, -13.46, -14.96, -16.47], "RPBE": [2.72, -7.97, -9.46, -10.97]}, "agreement": "The functionals agree on the sign at 300 °C, where they differ by up to 6.04 eV, or 45% of its mean size."}, "H2O": {"reaction": "0.3617 W(s) + H2O(g) → 0.02128 W17O47(s) + H2(g)", "electronic energy, and free energy at 200, 300 and 400 °C with each gas at 1 bar, in eV": {"rev-vdW-DF2": [-0.67, -0.65, -0.61, -0.58], "r²SCAN+rVV10": [-0.68, -0.66, -0.62, -0.59], "optB88-vdW": [-0.85, -0.83, -0.79, -0.76], "RPBE": [-0.35, -0.33, -0.29, -0.26]}, "agreement": "The functionals agree on the sign at 300 °C, where they differ by up to 0.50 eV, or 87% of its mean size."}}, "decomposition_in_the_gas": {"method": "Single points in Gaussian bases in our DFT code, on PBE0-D3(BJ) structures, for the single steps that a search with the learned potential OrbMol-v2 found likeliest. Saddles have transition-state theory's rates, and bonds that break without one a ceiling, from rejoining at every collision. The rates are for 10 Pa of the vapour in 100 Pa of N2, and are forward ones alone, so less is lost where the products rejoin. Surfaces, chains and routes of several steps aren't counted, and can be far faster. Against 5 measured rates of silanes' and aluminium alkyls' eliminations at high pressure, the rates were off by a mean factor of 18.1 in ωB97M-V, 19.8 in PBE0-D3(BJ) and 86.0 in r²SCAN-D4. As free-energy barriers, in ωB97M-V, 8 differences between them of over 0.2 eV (0.68 on average) were 29% off, and 100% had the right sign. So ωB97M-V missed our pass mark (tenfold, with differences under 50% off and 85% right in sign). No transition metal's rate was checked, nor the slowing at low pressure. These rates aren't in the simulation.", "W((CH3)3CN)2(N(CH3)2)2": {"fastest_at_400_°C": "W((CH3)3CN)2(N(CH3)2)2 → W((CH3)3CN)2(CH3NCH2) + HN(CH3)2", "log10 of the calculated channels' forward rate per second at 200, 300 and 400 °C": {"ωB97M-V": [-10.3, -5.3, -1.9], "PBE0-D3(BJ)": [-10.3, -5.1, -1.4], "r²SCAN-D4": [-8.5, -3.5, -0.1], "ωB97M(2)": [-10.2, -5.3, -1.8]}}, "H2O": {"fastest_at_400_°C": "H2O → OH + H", "log10 of a ceiling on the calculated channels' forward rate per second at 200, 300 and 400 °C": {"ωB97M-V": [-45.4, -36.0, -29.4], "PBE0-D3(BJ)": [-44.1, -35.0, -28.5], "r²SCAN-D4": [-44.1, -34.9, -28.5], "ωB97M(2)": [-45.7, -36.3, -29.6], "CCSD(T)": [-45.7, -36.3, -29.6]}}}}, "simulated_growth": {"about": "Simulated every 25 °C. Growth is the metal's atoms a nm² in the last cycle, and counts from 0.15. It's unlimited, as in chemical vapour deposition, if it's over 30 or if a dose of the precursor by itself still deposits over a quarter as much after 200 to 1,900 s of it, on the shared steps, which lack any traps or routes that this cycle's add. That deposit may then still be changing, by tenfold or more. What one reactant deposits otherwise is named at about that share, and etching is a net loss of the metal. Such rates assume an endless supply of gas. Self-limited growth needn't be saturated, since the cycle may clear the residues that stop a reactant by itself. A window is where growth is self-limited, the metal's share of the deposit is within 9 at.% of the film's, the precursor doesn't go on depositing with its residues, and no foreign solid is named. One is named only if it's favoured at the end of every dose (in unlimited growth, of the precursor's), among the elements and the incomplete set of compounds, nearly all binary, that were calculated. The face also has to hold over one atom a nm² of each of its foreign elements, even if only in whole ligands, so a solid may be favoured within a window too. Of several, the one that gains most for each of its atoms is named, though another may be more stable. All four functionals put every checked deposition from a halide, a carbonyl or RuO4 too far uphill, by about half of its enthalpy's mean size, so a lack of growth, or etching, may be false even where they agree.", "doubt": "The precursor's carbon has no sink in the model's main runs, so any that stays shuts the face, and limits the growth by assumption. A lack of deposition by the precursor alone, or a window's upper end, is therefore no sign that it's stable. In the other limit, if its carbon can also become graphite with no barrier, which may be too easy, the precursor alone first goes on depositing at 450 °C in rev-vdW-DF2. Only bare C atoms and chains become graphite, so any other fragments can jam the face, and delay that by over 100 K. Near or below the simulated amounts of O*, DFT's layers rebuild the face or react, so their saturation is unsure, and a real face may go on reacting.", "rev-vdW-DF2": {"outcomes": {"50 °C": "no growth of W, with solid WC favoured", "75 to 175 °C": "no growth of W, with solid C favoured", "200 to 350 °C": "no growth of W, with solid WC favoured", "375 to 450 °C": "no growth of W", "475 to 650 °C": "self-limited growth"}, "°C": [100, 150, 200, 250, 300, 350, 400], "W in a cycle": [0, 0, 0, 0, 0, 0.0087, 0.037], "W from the precursor alone, with no sink for its carbon": [0, 0, 0, 0, 0, 0, 0], "W from the precursor alone, if its residues can form solids, and its carbon graphite, with no barrier": [0, 0, 0, 0, 0, 0, 0.022], "C left in broken ligands by its first dose": [12, 12, 11, 10, 10, 9.5, 9.0], "at_400_°C_where_the_cycles_give_no_growth": {"left_on_each_nm2": {"O*": 14, "N*": 7.2, "C2*": 0.22}, "most_limiting_step": "2 N* → N2*, in the dose and purge of W((CH3)3CN)2(N(CH3)2)2. Its barrier on the bare face is 2.52 eV. Made ten times faster both ways, it raises the growth a few cycles later from 0.037 to 0.057, the most of 46 tried that pile up no residue. Over the last 20 of 200 more cycles the mean growth is 0.061 with that haste, and 0.037 without."}}, "r²SCAN+rVV10": {"outcomes": {"50 °C": "no growth of W, with solid WC favoured", "75 to 200 °C": "no growth of W, with solid C favoured", "225 to 275 °C": "no growth of W, with solid WC favoured", "300 to 350 °C": "no growth of W, with solid W17O47 favoured", "375 to 400 °C": "no growth of W, with solid WC favoured", "425 to 500 °C": "no growth of W", "525 to 650 °C": "self-limited growth"}, "°C": [100, 150, 200, 250, 300, 350, 400], "W in a cycle": [0, 0, 0, 0, 0, 0, 0.009], "W from the precursor alone, with no sink for its carbon": [0, 0, 0, 0, 0, 0, 0], "W from the precursor alone, if its residues can form solids, and its carbon graphite, with no barrier": [0, 0, 0, 0, 0, 0, 0], "C left in broken ligands by its first dose": [11, 12, 11, 10, 10, 9.8, 9.5], "at_400_°C_where_the_cycles_give_no_growth": {"left_on_each_nm2": {"O*": 14, "N*": 6.4, "C2*": 1.2}, "most_limiting_step": "The face is still slowly filling with N, of which the doses remove less than they bring."}}, "optB88-vdW": {"outcomes": {"50 °C": "no growth of W, with solid WC favoured", "75 to 200 °C": "no growth of W, with solid C favoured", "225 °C": "no growth of W, with solid WC favoured", "250 to 300 °C": "no growth of W, with solid W17O47 favoured", "325 °C": "no growth of W, with solid WC favoured", "350 to 450 °C": "no growth of W", "475 to 650 °C": "self-limited growth"}, "°C": [100, 150, 200, 250, 300, 350, 400], "W in a cycle": [0, 0, 0, 0, 0, 0.0076, 0.04], "W from the precursor alone, with no sink for its carbon": [0, 0, 0, 0, 0, 0, 0], "W from the precursor alone, if its residues can form solids, and its carbon graphite, with no barrier": [0, 0, 0, 0, 0, 0, 0.022], "C left in broken ligands by its first dose": [9.0, 12, 11, 10, 9.8, 9.5, 8.8], "at_400_°C_where_the_cycles_give_no_growth": {"left_on_each_nm2": {"O*": 14, "N*": 7.3, "C2*": 0.11}, "most_limiting_step": "2 N* → N2*, in the dose and purge of W((CH3)3CN)2(N(CH3)2)2. Its barrier on the bare face is 2.54 eV. Made ten times faster both ways, it raises the growth a few cycles later from 0.04 to 0.086, the most of 49 tried that pile up no residue. Over the last 20 of 200 more cycles the mean growth is 0.09 with that haste, and 0.04 without."}}, "RPBE": {"outcomes": {"50 °C": "no growth of W, with solid WC favoured", "75 to 100 °C": "no growth of W", "125 to 175 °C": "no growth of W, with solid WC favoured", "200 to 650 °C": "no growth of W"}, "°C": [100, 150, 200, 250, 300, 350, 400], "W in a cycle": [0, 0, 0, 0, 0, 0, 0], "W from the precursor alone, with no sink for its carbon": [0, 0, 0, 0, 0, 0, 0], "W from the precursor alone, if its residues can form solids, and its carbon graphite, with no barrier": [0, 0, 0, 0, 0, 0, 0], "C left in broken ligands by its first dose": [1.1, 0.96, 1.1, 2.8, 2.0, 1.3, 0.81], "at_400_°C_where_the_cycles_give_no_growth": {"left_on_each_nm2": {"O*": 14, "N*": 4.3}, "most_limiting_step": "The face is still slowly filling with N, of which the doses remove less than they bring."}}, "rev-vdW-DF2, if every adsorbate crowds every other": {"50 to 225 °C": "no growth of W, with solid C favoured", "250 to 650 °C": "no growth of W, with solid W17O47 favoured"}}, "one_simulated_cycle": {"about": "Cycle 25 of rev-vdW-DF2's simulation at 475 °C, on each nm². Only the largest amounts are given.", "doses": [{"dose": "W((CH3)3CN)2(N(CH3)2)2", "gases_given_off_less_taken_up": {"H2(g)": 3.7, "CO(g)": 0.99, "N2(g)": 0.5, "W((CH3)3CN)2(N(CH3)2)2(g)": -0.25, "CO2(g)": 0.019, "CH3C(CH2)CH3(g)": 0.0056}, "left_after_its_purge": {"O*": 13, "N*": 5.9, "C2*": 0.94, "C*": 0.095}}, {"dose": "H2O", "gases_given_off_less_taken_up": {"H2(g)": 4.3, "H2O(g)": -4.3, "CO2(g)": 1.3, "CO(g)": 0.66}, "left_after_its_purge": {"O*": 14, "N*": 5.9}}]}, "simulated_window_up_to_400_°C": {"rev-vdW-DF2": "none", "r²SCAN+rVV10": "none", "optB88-vdW": "none", "RPBE": "none", "agreement": "No functional has one.", "rev-vdW-DF2, if every adsorbate crowds every other": "none", "solids_within_a_cycle": "At 475 °C rev-vdW-DF2 favours solid WC after W((CH3)3CN)2(N(CH3)2)2, by 0.25 eV an atom; and W17O47 after H2O, by 0.69 eV an atom. The model keeps such atoms on top, for another dose to remove, so a real film may be less pure, or that solid."}}